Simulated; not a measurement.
{"formula": "PtS", "space_group": "P4_2/mmc", "property": "the band gap in LAK, TASK, mTASK or HLE17, semilocal stand-ins for a hybrid", "method": {"name": "a meta-GGA made for gaps, starting from the crystal as relaxed in r²SCAN", "program": "VASP 6.6.1", "settings": {"functional": "mTASK"}, "run_in": "mTASK", "in_general": "Each meta-GGA is self-consistent on the ground state's structure and magnetic order, without spin–orbit coupling. In our tests against measured gaps, mean errors for s–p semiconductors and wide-gap insulators were: TASK +0.1 and −0.5 eV, mTASK +0.4 and +0.5, LAK −0.2 and −2.4, HLE17 −0.3 and −1.7, and r²SCAN −0.6 and −2.5. All were low for oxides with empty d shells, and TASK averaged −0.7 in oxides and fluorides. VASP gives the levels, and our own scripts find the band edges. Any check in GPAW calls Libxc through a wrapper of our own for LAK and HLE17, and makes some of its PAW files afresh."}, "structure": {"cell": {"a": 3.495, "c": 6.112}, "sites": [["Pt", "2c", 0, 0.5, 0], ["S", "2e", 0, 0, 0.25]], "relaxed_in": "r²SCAN", "starting_structure": "a measured one from the Crystallography Open Database"}, "values": {"band_gap_in_mTASK_in_eV": 1.16, "excess_of_the_least_direct_gap_over_the_band_gap_in_mTASK_in_eV": 0}, "notes_on_the_results": {"notes": ["Band gap in mTASK, by VASP, on the structure that r²SCAN gave: 1.16 eV, direct, at M.", "Band gap in r²SCAN itself, by our DFT code in the ground state: 0.79 eV, direct, at M."]}, "run_times": {"this_calculation": ["VASP, mTASK ground state and band-edge search (4 atoms, 294 k-points): 91 s on 16 vCPUs (AMD EPYC)."]}}